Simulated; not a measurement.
{"formula": "YTiZn4", "space_group": "F-43m", "property": "orbital make-up of the electronic states", "method": {"name": "r²SCAN, with Löwdin's projections of the states", "program": "our DFT code", "known_error": "In our tests on 61 crystals, our DFT code and VASP agreed within 0.05 eV on a centre and 1 point on a share nine times in ten, but another choice of orbitals often changes a share by 10 to 60% of itself, and typically moves a centre by 0.1 eV, or by 0.3 for an early metal's d and 0.7 for a metal's p."}, "notes": ["Our DFT code projects the states on free atoms' orbitals, made orthogonal by Löwdin's method, and our own script averages over energy, so counts and shares are approximate.", "A shell's centre is the mean energy of the middle 80% of its filled states, over all its element's atoms, and its marks are the means around their 10% and 90% points. Its count includes its share of the bonds, so a formally empty shell has one too.", "In our tests against measurement (in arXiv:1505.05245 and arXiv:2007.11150), r²SCAN put the d states of Zn and Cd 1.6 to 3.2 eV too high.", "Energies are from the Fermi level, and states are counted down to −17 eV. A shell may have gaps between its marks, so its centre is a mean and needn't be a level. Weight in a distant band can pull a mark far out, and the centre too.", "Densities of states are of both spins, and are converged to about 5%, except beside narrow peaks and in dips. Those at the Fermi level are averaged over about 0.1 eV, so beside a steep edge they take in its tail.", "The rest of the states lies in shells that aren't named, such as most elements' outer s, or in no orbital, as between the atoms. Most metals' empty p shells aren't projected on, so their neighbours' counts and shares take in part of that weight.", "The d shell of Y is wide enough to take in part of the neighbours' states, so its weight in the filled states and at the Fermi level can be too high.", "The remaining notes are on the crystal's structure and ground state.", "r²SCAN can give a metal moments that are too large, or that the real one lacks, and can choose the wrong order."], "caution": "The crystal's structure or ground state is in some doubt; see the notes after the results.", "values": {"filled_shells": {"Y 4d": {"electrons_per_atom": 2.9, "centre_eV": -1.81, "lower_mark_eV": -6.1, "upper_mark_eV": -0.3}, "Ti 3d": {"electrons_per_atom": 3.0, "centre_eV": -0.77, "lower_mark_eV": -3.2, "upper_mark_eV": -0.2}, "Zn 3d": {"electrons_per_atom": 10.0, "centre_eV": -7.32, "lower_mark_eV": -7.9, "upper_mark_eV": -6.9}}, "states_at_the_fermi_level_per_eV_per_atom": 0.51, "mean_states_per_eV_per_atom_in_ranges_from_the_fermi_level": {"−1.5 to 0 eV": 0.7, "−0.3 to 0 eV": 0.74, "0 to 0.3 eV": 0.46, "0 to 1.5 eV": 0.4}, "shares_at_the_fermi_level_percent": {"Ti 3d": 46, "Y 4d": 20, "Zn 3d": 1, "the rest": 33}, "states_at_the_fermi_level_per_eV_per_atom_of_its_element": {"Y 4d": 0.61, "Ti 3d": 1.4, "Zn 3d": 0.011}}, "structure": {"cell": {"a": 7.412}, "sites": [["Y", "4a", 0, 0, 0], ["Ti", "4c", 0.25, 0.25, 0.25], ["Zn", "16e", 0.6242, 0.6242, 0.6242]], "relaxed_in": "r²SCAN", "starting_structure": "a calculated one from the Alexandria database"}, "ground_state": {"method": "r²SCAN", "program": "our DFT code", "energy_above_hull_meV_per_atom": 69, "magnetic_order": "ferromagnetic", "kind_of_order_is_decided_in_this_method": false}, "notes_on_the_results": {"notes": ["Within 1.5 eV of the Fermi level the density of states, per eV and atom and averaged over about 0.1 eV, is highest (1.27) at −0.40 eV. It stays above half of that from −0.83 to −0.12 eV. Within 1.5 eV of the Fermi level it is lowest (0.26) at +0.85 eV.", "The remaining notes are on the crystal's structure and ground state.", "The magnetic order is undecided, since the lowest states are too close to rank with confidence."]}, "run_times": {"this_property": ["Our DFT code, r²SCAN single point with density of states (6 atoms, 8×8×8 k-mesh, 15×15×15 k-mesh for the density of states, spin-polarised): 1.7 min on 4 vCPUs (Intel Xeon)."]}}